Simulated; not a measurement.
{"formula": "Ba4SrSn5O15", "space_group": "P4/mmm", "property": "spin–orbit splittings at the band edges", "method": {"name": "r²SCAN with spin–orbit coupling", "program": "dft", "known_error": "In our tests on 11 semiconductors with no atom heavier than tellurium, r²SCAN's split-off energies were typically 5% under the measured ones (in Carrier and Wei, arXiv:cond-mat/0403409), while its gaps are usually too narrow, and its spin splittings have had only one test against measurement (Sakano et al., arXiv:1205.3005)."}, "notes": ["The bands, and so the gap, were made self-consistent with spin–orbit coupling, with no atom moved.", "The crystal has an inversion, which with time reversal keeps every level twofold, so no band's spins are split.", "The remaining notes are on the crystal's structure and ground state.", "The gap of an oxide of Zn, Cd, In or tetravalent Sn in r²SCAN is often half the real one."], "structure": {"cell": {"a": 4.117, "c": 20.585}, "sites": [["Ba", "2g", 0, 0, 0.1979], ["Ba", "2g", 0, 0, 0.3994], ["Sr", "1a", 0, 0, 0], ["Sn", "1d", 0.5, 0.5, 0.5], ["Sn", "2h", 0.5, 0.5, 0.098], ["Sn", "2h", 0.5, 0.5, 0.2989], ["O", "1c", 0.5, 0.5, 0], ["O", "2e", 0, 0.5, 0.5], ["O", "2h", 0.5, 0.5, 0.1985], ["O", "2h", 0.5, 0.5, 0.3995], ["O", "4i", 0, 0.5, 0.0963], ["O", "4i", 0, 0.5, 0.2988]], "relaxed_in": "r²SCAN", "starting_structure": "a calculated one from the Materials Project"}, "values": {"r²SCAN_gap_without_the_coupling_eV": 1.62, "r²SCAN_gap_with_the_coupling_eV": 1.63, "valence_top_at": "A", "conduction_bottom_at": "Γ", "valence_spin_splitting_meV": 0, "valence_spin_splitting_coefficient_α_eV_Å": 0, "conduction_spin_splitting_meV": 0, "conduction_spin_splitting_coefficient_α_eV_Å": 0}, "ground_state": {"method": "r²SCAN", "program": "dft", "energy_above_hull_meV_per_atom": 7, "magnetic_order": "none"}, "notes_on_the_results": {"notes": ["Without the coupling, neither edge is a threefold level that lies clear of the other bands, so no split-off energy is given."]}, "run_times": {"this_property": ["r²SCAN+SOC single point with band energies (25 atoms, 32 k-points, with a search for the band edges over many further k-points): 36 s on 16 vCPUs (AMD EPYC)."]}}